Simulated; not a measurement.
{"formula": "Ce2AcUO8", "space_group": "Pmmm", "property": "effective masses", "method": {"name": "r²SCAN+U without spin–orbit coupling or phonons, as the bare bands' conductivity masses, averaged over each edge's carriers at 300 K", "program": "The DFT code and BoltzTraP2 26.3.1"}, "notes": ["A carrier's mass is the harmonic mean over directions.", "The distance to the next band is the least at one k-point, among the states within 0.1 eV of the edge.", "The moments are held in their order, which a real crystal may have lost at 300 K. Another order, even of nearly the same energy, can halve or double a heavy mass.", "Values are capped at 50 mₑ. A heavier mass is only rough, and the interpolation's noise can make it far too light.", "These masses can depend strongly on the U, and with the same U two codes differed by a quarter in one of our tests. Real carriers in such a crystal may hop as small polarons, which are left out.", "In reality an actinide's 5f bands are much changed by spin–orbit coupling and by correlation, which are left out, so the figures for any edge that is made of them are only a rough guide.", "The remaining notes are on the crystal's structure and ground state.", "The ground state's moments on uranium are the spins alone, without the orbital moments that spin–orbit coupling brings. The real moments on uranium, and their order, may be quite different, or they may vanish.", "In our tests on UO₂, CeO₂ and CeF₃, the gap in r²SCAN+U was about 1 to 3 eV too narrow (against the measured gaps in Chen and Kaltsoyannis, J. Phys. Chem. C 126, 11426, 2022; Lukens et al., Chemical Science, 2023; and Itoh et al., Journal of Luminescence, 2009).", "With spin–orbit coupling a gap in r²SCAN+U is usually too narrow, so it needn't be nearer the real one than the gap without.", "r²SCAN+U can choose the wrong magnetic order, or give one to a crystal that really has none."], "caution": "Some of these results are doubtful; see the notes after them.", "structure": {"cell": {"a": 4.041, "b": 5.512, "c": 7.615}, "sites": [["Ce", "2q", 0, 0, 0.2553], ["Ac", "1f", 0.5, 0.5, 0], ["U", "1h", 0.5, 0.5, 0.5], ["O", "2m", 0, 0.2286, 0], ["O", "2n", 0, 0.2613, 0.5], ["O", "4v", 0.5, 0.2472, 0.2788]], "relaxed_in": "r²SCAN+U (U = 1 eV on Ce and 1 eV on uranium)", "starting_structure": "a calculated one from the Alexandria database"}, "values": {"electron_mass_mₑ": 10, "electron_masses_by_direction_mₑ": {"along b": 8.4, "along a": 11, "along c": 12}, "electron_density_of_states_mass_mₑ": 8.2, "effective_density_of_conduction_states_at_300_K_per_cm3": 5.9e+20, "distance_to_the_next_conduction_band_of_its_spin_eV": 0.0, "hole_mass_mₑ": 20, "hole_masses_by_direction_mₑ": {"along b": 11, "along a": 20, "along c": "over 50"}, "hole_density_of_states_mass_mₑ": 11, "effective_density_of_valence_states_at_300_K_per_cm3": 8.8e+20, "distance_to_the_next_valence_band_of_its_spin_eV": 1.04}, "ground_state": {"method": "r²SCAN+U", "program": "dft", "energy_above_hull_meV_per_atom": 49, "magnetic_order": "antiferromagnetic"}, "notes_on_the_results": {"notes": ["Holes: 11.0 mₑ along b, 20.0 along a and 140 along c, with a harmonic mean of 20.3. Their density-of-states mass, with all bands and valleys, is 10.7 mₑ. At the edge's own wavevector, the next band of its spin lies 1.39 eV lower. Among the states within 0.1 eV of the edge, that vertical distance falls to about 1.04 eV.", "The gap of these bands, 0.78 eV, is well under HSE06's, 2.12, so their edges may be other states than the real ones, or have other shapes.", "The conduction band may be cerium's 4f, which r²SCAN misplaces.", "The magnetic cell is twice as large as the crystal's primitive cell. That folds the bands, so the next band can be the same one, brought from another wavevector."], "on_the_method": {"known_error": "We have no test on magnets or on bands as narrow as its electrons' and holes', whose masses depend strongly on the functional and the U, and whose real carriers often hop as small polarons."}}, "run_times": {"this_property": ["r²SCAN+U single point with band energies, 4 runs (24 atoms, 128 k-points, spin-polarised): from 46 s (bands at 40 k-points) to 2.7 min (bands at 160 k-points) on 16 vCPUs, summing to 7.2 min.", "BoltzTraP2, band interpolation and Boltzmann transport (24 atoms, 48 bands, 160 irreducible k-points): 9 s on 4 vCPUs (AMD EPYC).", "Together these used 1.9 vCPU-hours."]}}